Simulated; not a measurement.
{"molecule": "CuCl(vtms)", "what": "How chloro(vinyltrimethylsilane)copper ionises, takes up an electron and breaks into ions, in the gas", "formula": "C5H12ClCuSi", "ligands": {"vtms": "vinyltrimethylsilane"}, "about": "Each species is calculated as one molecule in vacuum, in its lowest form found. Molecules are chosen to fill series, and some have never been made.", "series": ["The ions of Cu(vtms)X, in the gas", "The ions of CuClL (L neutral), in the gas", "Ions by the loss of X from Cu(vtms)X, in the gas", "Ions by the loss of Cl from CuClL (L neutral), in the gas", "Ions by the loss of vtms from Cu(vtms)X, in the gas", "Ions by the loss of L from CuClL (L neutral), in the gas"], "method": {"program": "PySCF 2.15.1, with density fitting. Our own code converges most of its orbitals, by direct minimisation, moves the atoms, and does some of its sums in a faster order.", "structures": "Relaxed in ωB97X-D3(BJ) and def2-TZVP (def2-SVP on C and H past 12 atoms), with core potentials beyond Kr, and with diffuse s and p functions for an anion. Differences of its forces gave the harmonic vibrations. Hirshfeld's charges and spins rest on spherical, spin-restricted Hartree–Fock atoms in their ground configurations, with fractional fillings.", "search": "A neutral's shapes, conformers and spins were searched with the learned potential OrbMol-v2, and then with DFT. Each ion was relaxed in its likely spins, first in def2-SVP, from the neutral's structure, from forms that the potential proposed and, with up to 8 atoms, from stretched and bent ones. It's the lowest form that any start reached, even if its bonds changed. Other isomers weren't searched for, and may lie lower.", "energies": "Differences of single points on those structures, with all electrons and scalar relativity (X2C), in x2c-TZVPPall with diffuse s, p and d functions (on H, x2c-TZVPall with a diffuse s). Each electronic state is the lowest found in ωB97X-D3(BJ), and the other methods start from it. Open shells are unrestricted, and so is a singlet where that was found to lower it. The main method is ωB97M-V, whose VV10 term is added after convergence, and B2GP-PLYP is a double hybrid. Each species has the spin that is lowest in ωB97M-V, unless all three other functionals put another lower. PBE0, and r²SCAN more so, tend to spread a hole or an extra electron too widely, which makes such ions too stable. An anion counts only if it holds its electron, in ωB97M-V and at its own structure, since the energy of one that doesn't depends on the basis.", "shared_terms": "Every method's value includes the same spin–orbit shift, from two-component X2C with Boettger's screening, in a split-valence basis, with 30% exact and 70% non-collinear Slater exchange, whose spin part is scaled where a transition metal's spin would otherwise change. In tests that scaling itself lowered a state by up to 0.14 eV (2% of an ionisation energy), and which states had it isn't recorded. The shift can also miss much of a degenerate level's lowering, which matters most in small radicals of heavy metals. Adiabatic values and thresholds are for 0 K, with the same unscaled zero-point energies. Vertical ones have none. An affinity is positive where the anion lies below the neutral.", "neutrals_whose_search_was_refined_in_PBE0-D3(BJ)_in_dft": ["CuCl(vtms)", "Cu(vtms)", "CuCl", "SiMe3(vinyl)"]}, "checks_against_measurements": ["On 24 measured vertical ionisation energies of transition metals' compounds (d⁰ and d¹⁰ halides and oxides, metallocenes and two carbonyls), ωB97M-V is off by a mean of 0.22 eV (2.3%), which passes the limit of 5% that was set beforehand, as do its trends. It had no case like this one, so this counts as unchecked.", "On 23 measured adiabatic ionisation energies of transition metals' compounds (small oxides, carbonyls, Cp compounds and three monofluorides), ωB97M-V is off by a mean of 0.22 eV (2.9%), which passes the limit of 5% that was set beforehand, as do its trends. It had no case like this one, so this counts as unchecked.", "On 36 measured adiabatic electron affinities of transition metals' compounds (mostly oxides and carbonyls, with only two halides), ωB97M-V is off by a mean of 0.20 eV (9.8%), which passes the limit of 12% that was set beforehand, as do its trends. It had no case like this one, so this counts as unchecked.", "On 14 measured vertical detachment energies (two thirds of them of metal halides' closed-shell anions), ωB97M-V is off by a mean of 0.13 eV (2.7%), but that is too few to judge. It gave no value for 1 more. Its mean signed error is -2.0%, and its largest is 0.22 eV. Its differences between related molecules are 17% off, and 5 of the 5 that are clearly not zero have the right sign. The other methods' mean errors are PBE0-D3(BJ) 11.1% on 14, r²SCAN-D4 15.0% on 14, B2GP-PLYP-D3(BJ) 5.4% on 14, CCSD(T) 1.2% on 14.", "On 16 measured thresholds of dissociative ionisation (of halomethanes, three hydrides and three carbonyls), ωB97M-V is off by a mean of 0.25 eV (2.1%), which passes the limit of 3% that was set beforehand, as do its trends. It had no case like this one, so this counts as unchecked.", "Vertical affinities and the other thresholds have no check of their own."], "check_of_the_search": "120 of these molecules, of up to 25 atoms, were drawn at random and calculated again from other starts, with twice the search. Of 63 main-group ones, 59 kept their ionisation energies and adiabatic affinity within 0.05 eV (about 0.5% of an ionisation energy), and in 1 a value changed by over 0.2 eV or only one search found the ion. Of 57 with a transition metal, 54 kept their ionisation energies and adiabatic affinity within 0.05 eV (about 0.5% of an ionisation energy), and in none a value changed by over 0.2 eV or only one search found the ion.", "check_in_a_second_code": "Psi4 1.11 repeated ωB97M-V's single points for 56 small molecules drawn at random, from its own first guess and with no search for the electronic state. Of 99 adiabatic ionisation energies and affinities, 88 agree within 0.02 eV (about 0.2% of an ionisation energy, or 1% of an affinity), and 9 differ by over 0.1 eV. In 8 of those Psi4's total energies are the higher, as they would be if it stopped in a higher state. The median difference is 0.3 meV. ", "doubts": ["Some of these results are doubtful; see the notes after them."], "ionisation": {"vertical_ionisation_energy": {"eV": {"ωB97M-V": 9.21, "PBE0-D3(BJ)": 9.03, "r²SCAN-D4": 8.88, "B2GP-PLYP-D3(BJ)": 10.1}, "agreement": "They agree on its sign, and span 1.22 eV (13% of ωB97M-V's).", "of_which_eV": {"spin–orbit": -0.03}}, "adiabatic_ionisation_energy": {"the_ion_is": "rearranged", "eV": {"ωB97M-V": 8.78, "PBE0-D3(BJ)": 8.6, "r²SCAN-D4": 8.54, "B2GP-PLYP-D3(BJ)": 9.61}, "agreement": "They agree on its sign, and span 1.07 eV (12% of ωB97M-V's).", "of_which_eV": {"zero-point": -0.02, "spin–orbit": 0.0}}, "the_ion's_relaxation_from_the_neutral's_structure_in_ωB97M-V_eV": -0.44, "the_orbital_that_is_emptied_in_ωB97M-V": {"percent_on": {"Cl 3p": 56, "Cu 3d": 41}, "rms_radius_Å": 1.6, "without_that_electron_it_is_a": "doublet"}, "notes": ["CuCl(vtms)⁺ has 1 new Cu–C contact at a bonding distance (2.17 Å).", "A spectrum is unlikely to show the adiabatic value, since that form is so unlike the neutral, and a barrier may lie between them."]}, "attachment": {"vertical_electron_affinity": {"eV": {"ωB97M-V": 0.26, "PBE0-D3(BJ)": 0.31, "r²SCAN-D4": 0.32, "B2GP-PLYP-D3(BJ)": 0.18}, "agreement": "They agree on its sign, and span 0.14 eV (54% of ωB97M-V's).", "of_which_eV": {"spin–orbit": 0.0}}, "adiabatic_electron_affinity": {"eV": {"ωB97M-V": 0.73, "PBE0-D3(BJ)": 0.78, "r²SCAN-D4": 0.8, "B2GP-PLYP-D3(BJ)": 0.66}, "agreement": "They agree on its sign, and span 0.14 eV (19% of ωB97M-V's).", "of_which_eV": {"zero-point": 0.11, "spin–orbit": 0.0}}, "anion's_vertical_detachment_energy": {"eV": {"ωB97M-V": 1.16, "PBE0-D3(BJ)": 1.17, "r²SCAN-D4": 1.14, "B2GP-PLYP-D3(BJ)": 1.03}, "agreement": "They agree on its sign, and span 0.14 eV (12% of ωB97M-V's).", "of_which_eV": {"spin–orbit": 0.0}}, "the_ion's_relaxation_from_the_neutral's_structure_in_ωB97M-V_eV": -0.37, "the_extra_electron's_orbital_in_the_relaxed_anion_in_ωB97M-V": {"percent_on": {"C 2p": 72, "Cu 3d": 9, "Cu 4s": 4, "beyond the free atoms' filled and partly filled shells": 7}, "rms_radius_Å": 2.0, "without_that_electron_it_is_a": "singlet"}}, "breaking": {"a_threshold_is": "The least energy that an electron has to bring, for two parts at rest in their lowest forms. An ion can appear later than that, since no barrier or rate of breaking is calculated, and attachment happens only at the molecule's resonances, which aren't calculated either. A negative threshold means that the step gives out energy. To break a bond into neutrals or an ion pair, an electron usually has to excite the molecule first, which can take several eV more than the energy given. Only the breaks that are listed were calculated, and another, such as one within a ligand or the loss of H2 or HX, may need less.", "breaks": [{"parts": [{"species": "Cu(vtms)", "name": "(vinyltrimethylsilane)copper", "spins": {"Cu(vtms)": "doublet", "Cu(vtms)⁺": "singlet", "Cu(vtms)⁻": "singlet"}, "in_ωB97M-V_eV": {"adiabatic ionisation energy, to Cu(vtms)⁺ (rearranged)": 5.32, "adiabatic electron affinity, to Cu(vtms)⁻ (as loosely held pieces)": 0.97}, "notes": ["Cu(vtms)⁺ has 1 new Cu–C contact at a bonding distance (2.27 Å).", "Cu(vtms)⁻ has 2 stretched or broken Cu–C bonds (4.19, 5.39 Å). Without the long bonds, its pieces are Cu (Hirshfeld charge -0.80) and C5H12Si (Hirshfeld charge -0.20).", "In the search's def2-SVP, the lowest form with the neutral's bonds is a triplet 0.3 eV higher, which may not be a minimum."]}, {"species": "Cl", "name": "chlorine atom", "spins": {"Cl": "doublet", "Cl⁺": "triplet", "Cl⁻": "singlet"}, "in_ωB97M-V_eV": {"adiabatic ionisation energy": 12.99, "adiabatic electron affinity": 3.59}}], "thresholds": [{"bond dissociation energy at 0 K": "CuCl(vtms) → Cu(vtms) + Cl", "eV": {"ωB97M-V": 5.16, "PBE0-D3(BJ)": 5.1, "r²SCAN-D4": 5.29, "B2GP-PLYP-D3(BJ)": 5.2}, "agreement": "They agree on its sign, and span 0.19 eV (4% of ωB97M-V's).", "of_which_eV": {"zero-point": -0.07, "spin–orbit": -0.04}}, {"dissociative ionisation": "e⁻ + CuCl(vtms) → Cu(vtms)⁺ (rearranged) + Cl + 2 e⁻", "eV": {"ωB97M-V": 10.49, "PBE0-D3(BJ)": 10.51, "r²SCAN-D4": 10.8, "B2GP-PLYP-D3(BJ)": 10.59}, "agreement": "They agree on its sign, and span 0.31 eV (3% of ωB97M-V's).", "of_which_eV": {"zero-point": -0.05, "spin–orbit": -0.04}, "dissociation_energy_of_CuCl(vtms)⁺_into_these_in_ωB97M-V_eV": 1.71}, {"dissociative ionisation": "e⁻ + CuCl(vtms) → Cu(vtms) + Cl⁺ + 2 e⁻", "eV": {"ωB97M-V": 18.15, "PBE0-D3(BJ)": 18.07, "r²SCAN-D4": 18.32, "B2GP-PLYP-D3(BJ)": 18.08}, "agreement": "They agree on its sign, and span 0.25 eV (1% of ωB97M-V's).", "of_which_eV": {"zero-point": -0.07, "spin–orbit": -0.01}, "dissociation_energy_of_CuCl(vtms)⁺_into_these_in_ωB97M-V_eV": 9.37}, {"dissociative attachment": "e⁻ + CuCl(vtms) → Cu(vtms)⁻ (as loosely held pieces) + Cl", "eV": {"ωB97M-V": 4.19, "PBE0-D3(BJ)": 4.13, "r²SCAN-D4": 4.46, "B2GP-PLYP-D3(BJ)": 4.27}, "agreement": "They agree on its sign, and span 0.33 eV (8% of ωB97M-V's).", "of_which_eV": {"zero-point": -0.09, "spin–orbit": -0.04}, "dissociation_energy_of_CuCl(vtms)⁻_into_these_in_ωB97M-V_eV": 4.93}, {"dissociative attachment": "e⁻ + CuCl(vtms) → Cu(vtms) + Cl⁻", "eV": {"ωB97M-V": 1.58, "PBE0-D3(BJ)": 1.58, "r²SCAN-D4": 1.72, "B2GP-PLYP-D3(BJ)": 1.69}, "agreement": "They agree on its sign, and span 0.14 eV (9% of ωB97M-V's).", "of_which_eV": {"zero-point": -0.07, "spin–orbit": 0.0}, "dissociation_energy_of_CuCl(vtms)⁻_into_these_in_ωB97M-V_eV": 2.31}, {"ion pair": "e⁻ + CuCl(vtms) → Cu(vtms)⁺ (rearranged) + Cl⁻ + e⁻", "eV": {"ωB97M-V": 6.9, "PBE0-D3(BJ)": 6.99, "r²SCAN-D4": 7.23, "B2GP-PLYP-D3(BJ)": 7.08}, "agreement": "They agree on its sign, and span 0.33 eV (5% of ωB97M-V's).", "of_which_eV": {"zero-point": -0.05, "spin–orbit": 0.0}}]}, {"parts": [{"species": "CuCl", "name": "copper monochloride", "spins": {"CuCl": "singlet", "CuCl⁺": "doublet", "CuCl⁻": "doublet"}, "in_ωB97M-V_eV": {"adiabatic ionisation energy": 10.04, "adiabatic electron affinity": 1.28}}, {"species": "SiMe3(vinyl)", "name": "vinyltrimethylsilane", "spins": {"SiMe3(vinyl)": "singlet", "SiMe3(vinyl)⁺": "doublet"}, "in_ωB97M-V_eV": {"adiabatic ionisation energy": 9.09}, "notes": ["No form of SiMe3(vinyl)⁻ was found that holds its electron and lies less than 1 eV above SiMe3(vinyl), in ωB97X-D3(BJ) and without zero-point energy."]}], "thresholds": [{"bond dissociation energy at 0 K": "CuCl(vtms) → CuCl + SiMe3(vinyl)", "eV": {"ωB97M-V": 1.74, "PBE0-D3(BJ)": 1.88, "r²SCAN-D4": 2.22, "B2GP-PLYP-D3(BJ)": 1.96}, "agreement": "They agree on its sign, and span 0.48 eV (28% of ωB97M-V's).", "of_which_eV": {"zero-point": -0.06, "spin–orbit": 0.0}}, {"dissociative ionisation": "e⁻ + CuCl(vtms) → CuCl⁺ + SiMe3(vinyl) + 2 e⁻", "eV": {"ωB97M-V": 11.78, "PBE0-D3(BJ)": 11.83, "r²SCAN-D4": 12.05, "B2GP-PLYP-D3(BJ)": 12.08}, "agreement": "They agree on its sign, and span 0.30 eV (3% of ωB97M-V's).", "of_which_eV": {"zero-point": -0.06, "spin–orbit": -0.05}, "dissociation_energy_of_CuCl(vtms)⁺_into_these_in_ωB97M-V_eV": 3.01}, {"dissociative ionisation": "e⁻ + CuCl(vtms) → CuCl + SiMe3(vinyl)⁺ + 2 e⁻", "eV": {"ωB97M-V": 10.83, "PBE0-D3(BJ)": 10.78, "r²SCAN-D4": 11.0, "B2GP-PLYP-D3(BJ)": 11.11}, "agreement": "They agree on its sign, and span 0.33 eV (3% of ωB97M-V's).", "of_which_eV": {"zero-point": -0.14, "spin–orbit": 0.0}, "dissociation_energy_of_CuCl(vtms)⁺_into_these_in_ωB97M-V_eV": 2.05}, {"dissociative attachment": "e⁻ + CuCl(vtms) → CuCl⁻ + SiMe3(vinyl)", "eV": {"ωB97M-V": 0.46, "PBE0-D3(BJ)": 0.49, "r²SCAN-D4": 0.66, "B2GP-PLYP-D3(BJ)": 0.63}, "agreement": "They agree on its sign, and span 0.20 eV (43% of ωB97M-V's).", "of_which_eV": {"zero-point": -0.07, "spin–orbit": 0.0}, "dissociation_energy_of_CuCl(vtms)⁻_into_these_in_ωB97M-V_eV": 1.2}, {"ion pair": "e⁻ + CuCl(vtms) → CuCl⁻ + SiMe3(vinyl)⁺ + e⁻", "eV": {"ωB97M-V": 9.55, "PBE0-D3(BJ)": 9.39, "r²SCAN-D4": 9.43, "B2GP-PLYP-D3(BJ)": 9.78}, "agreement": "They agree on its sign, and span 0.39 eV (4% of ωB97M-V's).", "of_which_eV": {"zero-point": -0.14, "spin–orbit": 0.0}}]}], "notes": ["In ωB97M-V the lowest dissociative ionisation here is e⁻ + CuCl(vtms) → Cu(vtms)⁺ (rearranged) + Cl + 2 e⁻, at 10.49 eV. It's the lowest in the other methods too.", "Of the thresholds given, the lowest whose ion keeps its own bonds is e⁻ + CuCl(vtms) → CuCl + SiMe3(vinyl)⁺ + 2 e⁻, at 10.83 eV.", "In ωB97M-V the lowest dissociative attachment here is e⁻ + CuCl(vtms) → CuCl⁻ + SiMe3(vinyl), at 0.46 eV. It's the lowest in the other methods too."]}, "structures": [{"species": "CuCl(vtms)", "spin": "singlet", "in_ωB97X-D3(BJ)": {"parts": [{"part": "Cu", "count": 1, "Hirshfeld_charge_e": 0.36}, {"part": "Cl", "count": 1, "distances_Å": {"Cu–Cl": 2.099}, "Hirshfeld_charge_e": -0.45}, {"part": "vtms", "count": 1, "distances_Å": {"Cu–C": [2.051, 2.077]}, "Hirshfeld_charge_e": 0.08}], "angles_degrees": {"Cl–Cu–vtms": [175]}, "zero_point_energy_eV": 4.281, "atoms_Å": "Cu 0.000 0.000 0.000; Cl 0.564 1.910 0.663; C -0.271 -1.711 -1.145; C -0.559 -1.966 0.172; Si 0.703 -2.496 1.480; C 2.416 -2.145 0.824; C 0.364 -1.511 3.026; C 0.462 -4.325 1.784; H 0.745 -1.839 -1.541; H -1.056 -1.536 -1.890; H -1.621 -1.957 0.457; H 2.622 -2.684 -0.115; H 3.168 -2.469 1.562; H 2.567 -1.067 0.649; H -0.670 -1.664 3.378; H 0.510 -0.433 2.852; H 1.043 -1.822 3.836; H 0.645 -4.910 0.869; H 1.160 -4.681 2.560; H -0.561 -4.541 2.129"}}, {"species": "CuCl(vtms)⁺", "spin": "doublet", "⟨S²⟩_in_ωB97M-V": 0.76, "starts_relaxed": {"by the learned potential": 26, "by DFT": 2}, "in_ωB97X-D3(BJ)": {"parts": [{"part": "Cu", "count": 1, "Hirshfeld_charge_e": 0.61, "Hirshfeld_spin": 0.47}, {"part": "Cl", "count": 1, "distances_Å": {"Cu–Cl": 2.069}, "Hirshfeld_charge_e": -0.19, "Hirshfeld_spin": 0.33}, {"part": "vtms", "count": 1, "distances_Å": {"Cu–C": [2.118, 2.401]}, "Hirshfeld_charge_e": 0.57, "Hirshfeld_spin": 0.21}], "angles_degrees": {"Cl–Cu–vtms": [105]}, "zero_point_energy_eV": 4.262, "atoms_Å": "Cu 0.000 0.000 0.000; Cl 0.076 0.952 -1.835; C -2.185 -0.882 -0.462; C -1.898 -0.471 0.813; Si -0.815 -1.426 2.039; C 0.982 -0.689 1.804; C -1.312 -1.021 3.769; C -0.733 -3.215 1.579; H -1.831 -1.845 -0.852; H -2.817 -0.291 -1.135; H -2.340 0.486 1.129; H 1.651 -0.910 0.942; H 1.440 -1.336 2.574; H 1.145 0.343 2.157; H -2.333 -1.385 3.964; H -1.295 0.064 3.955; H -0.637 -1.505 4.492; H -0.360 -3.374 0.555; H -0.058 -3.753 2.264; H -1.728 -3.680 1.657"}}, {"species": "CuCl(vtms)⁻", "spin": "doublet", "⟨S²⟩_in_ωB97M-V": 0.75, "starts_relaxed": {"by the learned potential": 22, "by DFT": 3}, "in_ωB97X-D3(BJ)": {"parts": [{"part": "Cu", "count": 1, "Hirshfeld_charge_e": 0.24, "Hirshfeld_spin": 0.23}, {"part": "Cl", "count": 1, "distances_Å": {"Cu–Cl": 2.173}, "Hirshfeld_charge_e": -0.55, "Hirshfeld_spin": 0.02}, {"part": "vtms", "count": 1, "distances_Å": {"Cu–C": [2.003, 2.129]}, "Hirshfeld_charge_e": -0.69, "Hirshfeld_spin": 0.75}], "angles_degrees": {"Cl–Cu–vtms": [164]}, "zero_point_energy_eV": 4.176, "atoms_Å": "Cu 0.000 0.000 0.000; Cl -2.073 -0.052 -0.651; C 1.937 -0.131 0.493; C 1.566 1.272 0.678; Si 1.624 2.553 -0.616; C 0.232 3.803 -0.381; C 1.476 1.797 -2.336; C 3.236 3.561 -0.633; H 2.174 -0.731 1.383; H 2.553 -0.401 -0.378; H 1.318 1.592 1.701; H 0.295 4.629 -1.110; H -0.742 3.301 -0.496; H 0.271 4.239 0.632; H 2.268 1.048 -2.507; H 1.567 2.573 -3.115; H 0.504 1.292 -2.456; H 3.239 4.319 -1.437; H 3.378 4.083 0.330; H 4.104 2.897 -0.783"}}], "notes_on_the_results": {"doubts": ["The double hybrid lies 0.89 eV outside the other functionals' range for the vertical ionisation energy (and over 0.6 eV for the adiabatic ionisation energy). Either side may be wrong, as where one determinant describes a species badly.", "In B2GP-PLYP-D3(BJ), CuCl(vtms)⁺ at the neutral's structure slid away from the electronic state that it started in."]}, "run_times": ["ωB97X-D3(BJ) relaxations of a neutral species, with its vibrations, and its single points in four functionals and with spin–orbit coupling, and its ions at that structure, its Hartree–Fock orbitals and its dipole in small fields, in PySCF, 3 runs (18 to 20 atoms): 507 to 2,089 s each on 8 vCPUs (AMD EPYC).", "search over the ions' shapes, conformers and spins, with the learned potential OrbMol-v2, 3 runs (18 to 20 atoms): 120 to 129 s each on 4 vCPUs (AMD EPYC).", "ωB97X-D3(BJ) relaxations of a cation, with its vibrations, and its single points in four functionals and with spin–orbit coupling, in PySCF, 3 runs (18 to 20 atoms): 427 to 1,929 s each on 8 vCPUs (AMD EPYC, Intel Xeon).", "ωB97X-D3(BJ) relaxations of an anion, with its vibrations, and its single points in four functionals and with spin–orbit coupling, in PySCF, 2 runs (19 to 20 atoms): 2,265 to 2,523 s each on 8 vCPUs (AMD EPYC).", "ωB97X-D3(BJ) relaxations of a neutral species, with its vibrations, and its single points in four functionals and with spin–orbit coupling, and its ions at that structure, its Hartree–Fock orbitals and its dipole in small fields, in PySCF, 2 runs (1 to 2 atoms): 20 to 96 s each on 4 vCPUs (AMD EPYC).", "ωB97X-D3(BJ) relaxations of a cation, with its vibrations, and its single points in four functionals and with spin–orbit coupling, in PySCF, 2 runs (1 to 2 atoms): 14 to 94 s each on 4 vCPUs (AMD EPYC).", "ωB97X-D3(BJ) relaxations of an anion, with its vibrations, and its single points in four functionals and with spin–orbit coupling, in PySCF, 2 runs (1 to 2 atoms): 13 to 126 s each on 4 vCPUs (AMD EPYC).", "ωB97X-D3(BJ) relaxations of an anion, in PySCF (18 atoms): 244 s on 8 vCPUs (AMD EPYC)."]}